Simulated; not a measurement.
{"formula": "K5NaP2", "space_group": "P6_3/mmc", "property": "relaxed structure and formation energy", "method": {"name": "r²SCAN+rVV10", "program": "dft"}, "notes": ["A learned potential took the relaxation's first steps, and DFT finished it. No distortion of lower symmetry was looked for, except any that an order of spins or orbitals brings, so the crystal may be unstable against one.", "The hull is built from a list of measured and predicted phases of these elements, in the same method. Most of those were relaxed by a learned potential and then loosely by DFT, which in a few left the potential's cell as it was.", "A label such as K1 counts that element's sites, in the structure's order.", "The formation energy is relative to bcc K, bcc Na and black P (measured enthalpies usually start from red P or else from white P, which lies higher).", "Our list of phases has no other structure of this formula, so none was compared."], "caution": "Some of these results are doubtful; see the notes after them.", "structure": {"cell": {"a": 5.702, "c": 19.714}, "sites": [["K", "2c", "1/3", "2/3", 0.25], ["K", "4e", 0, 0, 0.1209], ["K", "4f", "1/3", "2/3", 0.0514], ["Na", "2d", "1/3", "2/3", 0.75], ["P", "4f", "1/3", "2/3", 0.6154]], "relaxed_in": "r²SCAN+rVV10", "before_relaxation": {"source": "a calculated one from the Alexandria database", "space_group": "P6_3/mmc", "cell": {"a": 5.773, "c": 20.002}, "sites": [["K", "2c", "1/3", "2/3", 0.25], ["K", "4e", 0, 0, 0.1244], ["K", "4f", "1/3", "2/3", 0.0499], ["Na", "2d", "1/3", "2/3", 0.75], ["P", "4f", "1/3", "2/3", 0.6156]]}}, "values": {"formation_energy_eV_per_atom": -0.332, "energy_above_hull_meV_per_atom": 57, "cohesive_energy_eV_per_atom": 1.94, "band_gap_eV": 0.48, "gap_is_direct": false, "least_direct_gap_eV": 0.57, "density_g_per_cm3": 1.68, "volume_Å3_per_atom": 34.69, "magnetic_order": "none", "dimensions_of_bonding": 3, "is_polar": false, "nearest_neighbours_Å": {"Na–P": 2.65, "K–Na": 3.29, "K–P": 3.29}, "neighbours": {"K1": "3 Na at 3.29 Å and 8 K (2 at 3.92 and 6 at 4.16 Å)", "K2": "3 P at 3.29 Å, 6 K (3 at 3.57 and 3 at 4.16 Å) and 3 Na at 4.16 Å", "K3": "4 P (1 at 3.29 and 3 at 3.53 Å) and 7 K (3 at 3.57, 3 at 3.87 and 1 at 3.92 Å) [KP₄ tetrahedron]", "Na": "2 P at 2.65 Å (180° apart) and 3 K at 3.29 Å", "P": "1 Na at 2.65 Å and 7 K (4 at 3.29 and 3 at 3.53 Å)"}, "lowest_mixture_of_other_formulas": [{"formula": "K3P", "space_group": "P6_3/mmc", "share_of_atoms": 0.5, "formation_energy_eV_per_atom": -0.36, "structure_is_from": "the Materials Project"}, {"formula": "K2NaP", "space_group": "P6_3/mmc", "share_of_atoms": 0.5, "formation_energy_eV_per_atom": -0.418, "structure_is_by_analogy": true}], "energy_above_that_mixture_meV_per_atom": 57}, "notes_on_the_results": {"notes": ["With a gap as narrow as this crystal's, r²SCAN+rVV10 can put the wrong valley lowest, as it does in Ge.", "The relaxed crystal is itself among the listed phases, one from Alexandria.", "No moments survive from a start with parallel spins.", "The band gap is indirect, from M to Γ. The least direct gap lies at Γ.", "In r²SCAN+rVV10, a gap as narrow as this crystal's is often half the real one, or less."], "on_the_method": {"known_error": "On compounds with a large volume per atom in our tests, it missed measured formation enthalpies by 0.06 eV per atom and volumes by 1.7% on average. Its competing phases and elements may have used any of our builds. Put on one zero, their energies agreed within 0.13 meV per atom in nine of ten, but about one magnetic run in fifty ended in another state."}}, "run_times": {"relaxation_and_ground_state": ["The learned potential PET-MAD, first guess at the structure, which DFT may not use (16 atoms): 11 s on 4 vCPUs (Intel Xeon).", "r²SCAN+rVV10 single point, 2 runs (16 atoms): 20 s (98 k-points) and 32 s (32 k-points, spin-polarised) on 4 vCPUs (Intel Xeon).", "r²SCAN+rVV10 relaxation (16 atoms, 50 k-points, 5 steps): 15 s on 16 vCPUs (Intel Xeon).", "r²SCAN+rVV10 single point with band energies, 2 runs (16 atoms, 72 k-points): 12 s (bands at 9 k-points) and 17 s (bands at 47 k-points) on 16 vCPUs (Intel Xeon).", "Together these used 16 vCPU-minutes."]}}